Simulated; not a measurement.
{"formula": "Tb3CrSe6", "space_group": "Pnnm", "property": "magnetic ordering temperature, exchange couplings and magnons", "method": {"name": "r²SCAN fit to collinear orders' energies, with a classical Monte Carlo", "program": "Our DFT code and UppASD 6.0.2", "known_error": "On insulators in our tests, it came within a quarter of the measured ordering temperature for 8 of 17, and was mostly too high."}, "notes": ["These values belong to the calculated collinear order, which may well not be the real one, and another order would have others.", "The couplings are from the energies of collinear orders, with the relaxed crystal held. 9 runs were made, in cells of up to 80 atoms. The k-meshes have 12 to 24 points.", "The Curie–Weiss temperature is much rougher than an ordering temperature, and can have the wrong sign where couplings compete.", "A coupling's neighbours are the number of such pairs that an atom of its first site has, on average.", "With the same couplings, quantum spins S would have mean-field and Curie–Weiss temperatures (S + 1)/S times as large as these classical ones.", "For Cr, Mn, Fe and Ni, r²SCAN's couplings are about 1.2 to 2.2 times too strong (judging by Alaei et al., arXiv:2504.15764). Classical spins order too low, which partly hides that in the temperature.", "An element's sites are numbered as they come in the structure.", "The remaining notes are on the crystal's structure and ground state.", "Tb is calculated as trivalent, with its 4f electrons held in the core, so their moment and levels are left out. Its PAW file is pslibrary's, regenerated with an added f projector that was set by agreement with VASP.", "r²SCAN can choose the wrong magnetic order, or give one to a crystal that really has none."], "caution": "Some of these results are doubtful; see the notes after them.", "values": {"curie_temperature_without_4f_moments_K": 50, "mean_field_temperature_without_4f_moments_K": 135, "curie_weiss_temperature_without_4f_moments_K": 126, "model_keeps_the_order": true, "magnon_bandwidth_meV": 47, "spin_wave_stiffness_meV_Å2": 47, "exchange_stiffness_pJ_per_m": 0.25, "mean_spins_with_what_they_induce_μB": {"Cr1": 3.0, "Cr2": 3.0}, "chief_couplings": [{"pair": "Cr1–Cr1", "distance_Å": 3.94, "neighbours": 2, "J_meV": 16.6}, {"pair": "Cr2–Cr2", "distance_Å": 3.94, "neighbours": 2, "J_meV": 11.7}, {"pair": "Cr1–Cr2", "distance_Å": 7.25, "neighbours": 4, "J_meV": 0.9}, {"pair": "Cr1–Cr2", "distance_Å": 8.4, "neighbours": 2, "J_meV": 0.25}]}, "structure": {"cell": {"a": 13.946, "b": 16.793, "c": 3.937}, "sites": [["Tb", "4g", 0.2435, 0.0974, 0], ["Tb", "4g", 0.3185, 0.8521, 0], ["Tb", "4g", 0.4501, 0.2778, 0], ["Cr", "2a", 0, 0, 0], ["Cr", "2c", 0, 0.5, 0], ["Se", "4g", 0.1043, 0.2459, 0], ["Se", "4g", 0.1199, 0.8908, 0], ["Se", "4g", 0.181, 0.4797, 0], ["Se", "4g", 0.1889, 0.7101, 0], ["Se", "4g", 0.4177, 0.5765, 0], ["Se", "4g", 0.478, 0.098, 0]], "relaxed_in": "r²SCAN", "starting_structure": "a measured one from the Crystallography Open Database"}, "ground_state": {"method": "r²SCAN", "program": "our DFT code", "energy_above_hull_meV_per_atom": 6, "magnetic_order_without_4f_moments": "ferromagnetic", "kind_of_order_is_decided_in_this_method": false}, "notes_on_the_results": {"notes": ["They are fitted to E = −Σ J e·e over pairs of unit vectors, so a positive J favours parallel spins. There are 4 couplings, out to 8.4 Å, which take in those of longer bonds. The fit has no separate term for 2 bonds within that reach, the shortest at 7.87 Å, so their couplings are either missing or taken in by others. The model lacks a coupling between spins two steps apart along a row of neighbours, at 7.9 Å, which no order in a merely doubled cell can show. The fit misses the energies by 0.05 meV per spin, where those energies span 31 meV per spin. The 4f spins of Tb are left out, since those electrons are held in the core. So these results are for the other spins alone. In the real crystal the 4f spins couple to those, which can change the order, its temperature and its magnons, most where the other spins' own couplings are weak.", "All of one atom's couplings add up to: Cr1 +37.5, Cr2 +27.6 meV.", "In the model this order is stable against every small turn, so no spiral, canting or other order lies lower. But the coupling that the model lacks, two steps along a row, can turn such an order into a spiral, and usually lowers the ordering temperature. So a spiral isn't ruled out for the crystal.", "In one direction its order has next to no stiffness, since its layers or chains are hardly coupled or since couplings cancel, and a lone layer or chain of such spins never quite orders. So the Monte Carlo's figure is only an estimate: the temperature at which the order spreads across the finite sample that was simulated, or across one of its layers. Whether and where the real crystal orders would depend on its anisotropy and on quantum fluctuations, which are left out.", "The magnons are from linear spin-wave theory without anisotropy. Their stiffness is the geometric mean of three principal values that run from 12 to 150 meV Å².", "The remaining notes are on the crystal's structure and ground state.", "The magnetic order is undecided, since the lowest states are too close to rank with confidence.", "The gap depends on the order: in r²SCAN and on the same k-points, another state, with opposed spins and no net moment, has a gap that is 0.09 eV wider.", "Without a U, the gap in r²SCAN of a compound with moments on an open d shell can be several times too narrow."]}, "run_times": {"this_property": ["Our DFT code, r²SCAN single point, 9 runs (spin-polarised): from 20 s (40 atoms, 24 k-points) to 3.5 min (80 atoms, 12 k-points) on 16 vCPUs, summing to 11 min.", "UppASD, classical Heisenberg Monte Carlo temperature scan with the model's ground state and spin waves (4 spins and 16 couplings per cell, supercells of some thousands of spins): 22 s on 16 vCPUs (AMD EPYC).", "Together these used 3.1 vCPU-hours."]}}